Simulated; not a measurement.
{"formula": "Rb2CaEuP2", "space_group": "P-4m2", "property": "Mössbauer parameters", "of": {"nucleus": "151Eu"}, "method": {"name": "r²SCAN+rVV10", "program": "dft", "known_error": "In our tests its isomer shifts missed 26 measured ones by 1.3 mm/s on average, of a range of 14."}, "notes": ["The parameters are for atoms at rest. Velocities are for the γ ray of 21.54 keV. The coupling is eQVzz, for the ground level's tabulated quadrupole moment Q of +903 mb (Stone, IAEA, INDC(NDS)-0833, 2021).", "The isomer shift is against EuF₃, from the density at the nucleus by a straight line that is fitted to the measured shifts of 26 sites. It spreads the shifts of Eu(II) about half as widely again as they are measured. For Eu(III) it has held only in oxides and a fluoride. Beside Cl and Br, r²SCAN left that ion partly divalent, and its shift 4 mm/s too low. We haven't compared this nucleus's calculated couplings with measured ones.", "Spin–orbit coupling is left out, which can move the gradients at and beside Eu. In our tests it moved some heavy elements' by next to nothing, and Bi's in Bi₂Se₃ by over half.", "The gradients are those of the magnetic state, whose order, uneven filling of the orbitals or slight distortion can give a site a gradient or an asymmetry that the structure's symmetry forbids.", "The remaining notes are on the crystal's structure and ground state.", "r²SCAN can make the volume of a compound of divalent Eu 5% too small.", "r²SCAN puts europium's filled 4f states too high, so the real gap may be much wider than r²SCAN's.", "r²SCAN+rVV10 can choose the wrong magnetic order, or give one to a crystal that really has none."], "structure": {"cell": {"a": 5.098, "c": 7.751}, "sites": [["Rb", "2g", 0, 0.5, 0.3781], ["Ca", "1a", 0, 0, 0], ["Eu", "1b", 0.5, 0.5, 0], ["P", "2g", 0, 0.5, 0.8154]], "relaxed_in": "r²SCAN+rVV10", "starting_structure": "a calculated one from the Open Quantum Materials Database"}, "values": {"sites": {"Eu": {"isomer_shift_mm_per_s": -8.2, "quadrupole_coupling_mm_per_s": 12.55, "Vzz_1e21_V_per_m2": 9.98, "asymmetry": 0, "Vzz_axis": "along c"}}}, "ground_state": {"method": "r²SCAN+rVV10", "program": "dft", "energy_above_hull_meV_per_atom": 34, "magnetic_order": "antiferromagnetic"}, "notes_on_the_results": {"notes": ["No hyperfine field is given, since in our tests at Eu and Gd its contact part was 3 to 8 times the whole measured field."]}, "run_times": {"this_property": ["r²SCAN+rVV10 single point with electric field gradients (12 atoms, 96 k-points, spin-polarised): 19 s on 16 vCPUs (Intel Xeon)."]}}